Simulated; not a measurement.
{"formula": "SrSb2F12", "space_group": "P-1", "property": "effective masses", "method": {"name": "r²SCAN+rVV10 without spin–orbit coupling or phonons, as the bare bands' conductivity masses, averaged over each edge's carriers at 300 K", "program": "The DFT code and BoltzTraP2 26.3.1", "known_error": "We have no test on bands as narrow as its holes', whose masses depend strongly on the functional, and whose real carriers often hop as small polarons, while in our tests the electrons' masses of 12 semiconductors were 8% off HSE06's."}, "notes": ["A carrier's mass is the harmonic mean over directions.", "The distance to the next band is the least at one k-point, among the states within 0.1 eV of the edge.", "Values are capped at 50 mₑ. A heavier mass is only rough, and the interpolation's noise can make it far too light.", "Coordinates of k are in the reciprocal axes of the conventional cell.", "The remaining notes are on the crystal's structure and ground state.", "The gap of a halide in r²SCAN+rVV10 is typically 25 to 35% too narrow, by our tests."], "structure": {"cell": {"a": 4.785, "b": 4.815, "c": 8.762, "alpha": 100.91, "beta": 91.36, "gamma": 97.76}, "sites": [["Sr", "1a", 0, 0, 0], ["Sb", "2i", 0.4114, 0.3062, 0.7246], ["F", "2i", 0.1295, 0.4532, 0.8615], ["F", "2i", 0.1705, 0.9541, 0.717], ["F", "2i", 0.2404, 0.4049, 0.555], ["F", "2i", 0.3041, 0.8594, 0.3833], ["F", "2i", 0.3559, 0.3357, 0.2115], ["F", "2i", 0.4424, 0.7946, 0.0872]], "relaxed_in": "r²SCAN+rVV10", "starting_structure": "a calculated one from the Open Quantum Materials Database"}, "values": {"electron_mass_mₑ": 0.77, "electron_masses_by_direction_mₑ": {"at 2° from [10−1]": 0.76, "at 29° from [111]": 0.77, "at 21° from [1−10]": 0.79}, "electron_mass_within_layers_mₑ": 0.78, "electron_density_of_states_mass_mₑ": 0.76, "effective_density_of_conduction_states_at_300_K_per_cm3": 1.6e+19, "conduction_bottom_at": "Γ", "distance_to_the_next_conduction_band_eV": 0.97, "hole_mass_mₑ": 19, "hole_masses_by_direction_mₑ": {"at 4° from the normal to the bc plane": 8.7, "at 5° from b": 32, "at 3° from the normal to the ab plane": "over 50"}, "hole_mass_within_layers_mₑ": 14, "hole_density_of_states_mass_mₑ": 19, "effective_density_of_valence_states_at_300_K_per_cm3": 2.1e+21, "valence_top_at": "zone-boundary point k = (0, 0, 0.5)", "distance_to_the_next_valence_band_eV": 0.0}, "ground_state": {"method": "r²SCAN+rVV10", "program": "dft", "energy_above_hull_meV_per_atom": 0, "magnetic_order": "none"}, "notes_on_the_results": {"notes": ["The valence band comes within 0.02 eV of its top at Γ too.", "Holes, whose edge lies at the zone-boundary point k = (0, 0, 0.5): 8.68 mₑ at 4° from the normal to the bc plane, 32.1 at 5° from b and 84 at 3° from the normal to the ab plane, with a harmonic mean of 19.0. Within the layers the mass runs from 8.68 mₑ at 4° from a to 32.2 at 3° from b, with a harmonic mean of 13.7. Their band comes within 0.02 eV of that edge at Γ, where the gap counts as direct. Their density-of-states mass, with all bands and valleys, is 18.9 mₑ. At the edge's own wavevector, the next band lies 0.14 eV lower. Among the states within 0.1 eV of the edge, that vertical distance falls to zero.", "The remaining notes are on the crystal's structure and ground state.", "The crystal's relaxation began in space group P1 with 15 atoms in the primitive cell, and ended within 0.03 Å of the higher symmetry of space group P-1."]}, "run_times": {"this_property": ["r²SCAN+rVV10 single point with band energies, 5 runs (15 atoms, 48 k-points): from 12 s (bands at 146 k-points) to 42 s (bands at 320 k-points) on 16 vCPUs, summing to 2.0 min.", "BoltzTraP2, band interpolation and Boltzmann transport (15 atoms, 9 bands, 614 irreducible k-points): 12 s on 4 vCPUs (AMD EPYC).", "Together these used 33 vCPU-minutes."]}}